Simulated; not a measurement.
{"formula": "VFe2Ir5", "space_group": "Fmm2", "property": "relaxed structure and formation energy", "method": {"name": "r²SCAN", "program": "dft", "known_error": "On magnetic metals in our tests, it missed measured formation enthalpies by 0.08 eV per atom and volumes by 2% on average. Its competing phases and elements may have used any of our builds. Put on one zero, their energies agreed within 0.13 meV per atom in nine of ten, but about one magnetic run in fifty ended in another state."}, "notes": ["A learned potential took the relaxation's first steps, and DFT finished it. No distortion of lower symmetry was looked for, except any that an order of spins or orbitals brings, so the crystal may be unstable against one.", "The values with spin–orbit coupling rest on a further run, with no atom moved and the spins started along c. All the others leave it out.", "The hull is built from a list of measured and predicted phases of these elements, in the same method. Most of those were relaxed by a learned potential and then loosely by DFT, which in a few left the potential's cell as it was.", "In our tests the cohesive energies of 22 transition metals missed by 0.4 eV per atom on average, and a compound carries its elements' errors in proportion.", "The states at the Fermi level are averaged over about 0.1 eV.", "A label such as Ir1 counts that element's sites, in the structure's order.", "The formation energy is relative to bcc V, ferromagnetic bcc Fe and fcc Ir.", "Our list of phases has no other structure of this formula, so none was compared.", "r²SCAN puts the magnetic metals Cr, Fe and Co too low in energy beside many of their compounds, so one that has been made can seem unstable, most of all where that element is among its competing phases. In our tests, the formation energies of CoSb, Co₂P, Zr₂Co, HfCo₂, FeGe, FeSi and Cr₃Si lay about 0.1 to 0.2 eV per atom above measured ones, but those of Pt's alloys with Cr or Fe (CrPt₃, FePt, FePt₃ and Fe₃Pt) lay about as far below.", "r²SCAN can give a metal moments that are too large, or that the real one lacks, and can choose the wrong order."], "values": {"formation_energy_eV_per_atom": -0.271, "energy_above_hull_meV_per_atom": 107, "cohesive_energy_eV_per_atom": 6.47, "band_gap_eV": 0.0, "states_at_fermi_level_per_eV_per_atom": 0.71, "unenhanced_sommerfeld_coefficient_mJ_per_K2_per_mol_of_atoms": 1.66, "density_g_per_cm3": 17.2, "volume_Å3_per_atom": 13.56, "magnetic_order": "antiferromagnetic", "kind_of_order_is_decided_in_this_method": true, "net_moment_μB_per_formula_unit": 0.0, "formation_energy_with_spin_orbit_eV_per_atom": -0.273, "band_gap_with_spin_orbit_eV": 0.0, "states_at_fermi_level_with_spin_orbit_per_eV_per_atom": 0.7, "dimensions_of_bonding": 3, "is_polar": true, "nearest_neighbours_Å": {"Fe–Ir": 2.61, "Ir–Ir": 2.63, "V–Ir": 2.63}, "neighbours": {"V": "10 Ir at 2.63 to 2.75 Å and 2 Fe at 2.70 Å [anticuboctahedron]", "Fe": "9 Ir at 2.61 to 2.69 Å, 1 V at 2.70 Å and 2 Fe at 2.72 Å [anticuboctahedron]", "Ir1": "8 Ir (2 at 2.63, 4 at 2.64 and 2 at 2.75 Å), 2 Fe at 2.65 Å and 2 V at 2.72 Å [anticuboctahedron]", "Ir2": "2 V at 2.64 Å, 6 Ir (2 at 2.64, 2 at 2.71 and 2 at 2.72 Å) and 4 Fe at 2.69 Å [anticuboctahedron]", "Ir3": "4 Fe (2 at 2.61 and 2 at 2.64 Å), 6 Ir at 2.63 to 2.75 Å and 2 V at 2.63 and 2.75 Å [anticuboctahedron]"}, "lowest_mixture_of_other_formulas": [{"formula": "FeIr", "space_group": "Pm-3m", "share_of_atoms": 0.5, "formation_energy_eV_per_atom": -0.2, "structure_is_by_analogy": true}, {"formula": "VIr3", "space_group": "P6_3/mmc", "share_of_atoms": 0.5, "formation_energy_eV_per_atom": -0.554, "structure_is_from": "the Materials Project"}], "energy_above_that_mixture_meV_per_atom": 107}, "structure": {"cell": {"a": 5.444, "b": 8.584, "c": 9.286}, "sites": [["V", "4a", 0, 0, 0], ["Fe", "8c", 0, 0.2471, 0.3278], ["Ir", "4a", 0, 0, 0.4992], ["Ir", "8b", 0.25, 0.25, 0.0783], ["Ir", "8d", 0.249, 0, 0.757]], "relaxed_in": "r²SCAN", "before_relaxation": {"source": "a calculated one from the Alexandria database", "space_group": "Fmm2", "cell": {"a": 5.438, "b": 8.565, "c": 9.36}, "sites": [["V", "4a", 0, 0, 0], ["Fe", "8c", 0, 0.2492, 0.3384], ["Ir", "4a", 0, 0, 0.5017], ["Ir", "8b", 0.25, 0.25, 0.0838], ["Ir", "8d", 0.2486, 0, 0.7597]]}}, "notes_on_the_results": {"notes": ["The VIr₃ in the mixture lies 19 meV per atom below a measured form, which is in space group Pm-3m (COD 1538096)."]}, "run_times": {"relaxation_and_ground_state": ["The learned potential PET-OMat, first guess at the structure, which DFT may not use (8 atoms): 9 s on 4 vCPUs (AMD EPYC).", "r²SCAN single point (8 atoms, 105 k-points, spin-polarised): 65 s on 4 vCPUs (AMD EPYC).", "r²SCAN single point (8 atoms, 8×8×8 k-mesh, spin-polarised, light settings): 1.8 min on 16 vCPUs (AMD EPYC).", "r²SCAN relaxation, 3 runs (spin-polarised, 6 steps): from 19 s (8 atoms, 360 k-points) to 40 s (16 atoms, 180 k-points) on 16 vCPUs (AMD EPYC), summing to 88 s.", "r²SCAN single point, 2 runs (8 atoms, 8×8×8 k-mesh, light settings): 13 s and 24 s (spin-polarised) on 4 vCPUs (AMD EPYC).", "r²SCAN single point, 10 runs (spin-polarised): from 18 s (8 atoms, 8×8×8 k-mesh, light settings) to 55 s (16 atoms, 256 k-points, light settings) on 16 vCPUs, summing to 4.9 min.", "r²SCAN single point with band energies (16 atoms, 448 k-points, bands at 188 k-points, spin-polarised): 1.8 min on 16 vCPUs (Intel Xeon).", "r²SCAN single point with density of states (16 atoms, 108 k-points, 864-point k-mesh for the density of states, spin-polarised): 42 s on 16 vCPUs (AMD EPYC).", "r²SCAN+SOC single point with density of states (16 atoms, 108 k-points, 864-point k-mesh for the density of states): 2.0 min on 16 vCPUs (AMD EPYC).", "Together these used 3.5 vCPU-hours."]}}